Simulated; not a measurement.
{"formula": "FeRh4CuAl2", "space_group": "P4/mmm", "property": "magnetic ground state among collinear orders", "method": {"name": "r²SCAN", "program": "dft", "known_error": "On metals of V to Ni other than oxides and halides in our tests, it told rightly whether a magnet has a net moment or is an antiferromagnet in 82 of 96, made strong magnets' net moments 14% too large on average, and gave moments to 13 of 22 that have no magnetic order. Its competing phases and elements may have used one too. Put on one zero, their energies agreed within 0.13 meV per atom in nine of ten, but about one magnetic run in fifty ended in another state."}, "notes": ["The moments are spins alone, and a site's is that within a sphere whose radius is about 0.4 of its atom's shortest bond.", "Moments that are too large can reverse the polarisation's sign, as they do in iron.", "r²SCAN puts the magnetic metals Cr, Fe and Co too low in energy beside many of their compounds, so one that has been made can seem unstable, most of all where that element is among its competing phases.", "In our tests r²SCAN made most magnetic metals' net moments too large, a few by over half. A weak moment can be several times too large, and even a large one may not be real."], "caution": "Some of these results are doubtful; see the notes after them.", "structure": {"cell": {"a": 4.199, "c": 5.949}, "sites": [["Fe", "1a", 0, 0, 0], ["Rh", "4i", 0, 0.5, 0.2486], ["Cu", "1d", 0.5, 0.5, 0.5], ["Al", "1b", 0, 0, 0.5], ["Al", "1c", 0.5, 0.5, 0]], "relaxed_in": "r²SCAN", "starting_structure": "a calculated one from the Open Quantum Materials Database"}, "values": {"magnetic_order": "ferromagnetic", "kind_of_order_is_decided_in_this_method": true, "net_moment_μB_per_formula_unit": 4.83, "magnetisation_T": 0.54, "site_moments_μB": {"Fe": 3.44, "Rh": 0.4}, "spin_polarisation_at_fermi_level_percent": -15, "list_of_orders": [{"order": "parallel spins", "energy_meV_per_magnetic_atom": 0}, {"order": "spins opposed in none of the Fe–Fe pairs at 4.20 Å and 1/6 at 5.94 Å", "energy_meV_per_magnetic_atom": 12.5}, {"order": "spins opposed in none of the Fe–Fe pairs at 4.20 Å and 1/3 at 5.94 Å", "energy_meV_per_magnetic_atom": 52}, {"order": "spins opposed in all of the Fe–Fe pairs at 4.20 Å and none at 5.94 Å", "energy_meV_per_magnetic_atom": 127}]}, "ground_state": {"method": "r²SCAN", "program": "dft", "energy_above_hull_meV_per_atom": 8}, "notes_on_the_results": {"notes": ["By their coarse meshes of k-points, the list's energies can be several meV off.", "The polarisation is averaged over about 0.1 eV, and is negative since it favours the minority spin.", "This is the lowest state found from nine collinear starts. The list's distances and energies, per Fe, are from rougher runs with fewer k-points, on the structure relaxed from parallel spins. With the two compared states relaxed and with the full k-points, the best other state lies 13.5 meV per Fe higher. The best other state turns over less often than the simplest orders do, as with two layers up and two down, or unevenly, as with one spin in four. Against parallel spins, the lowest of the simplest lies at +48 meV per Fe with the full k-points. The list leaves out further states, from +128 up."]}}